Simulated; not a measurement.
{"formula": "Y3Zn2Al3", "space_group": "Cmcm", "property": "Bader charges", "method": {"name": "r²SCAN, with Bader's analysis of the density", "program": "our DFT code", "known_error": "In our tests on over 100 crystals, our DFT code's and VASP's mean charges of an element differed by 0.01 e in the median, and by about 0.3 e at most, in perchlorates, where our DFT code's match a calculation with all the electrons."}, "notes": ["Sites are numbered by element in the order of the structure's list, and are given only where an element's atoms differ by 0.05 e or more.", "A Bader charge is not an oxidation state: in a salt it's usually smaller, and in an alloy it also counts how the atoms share the space.", "Our own script averages the atoms' charges, and gives any maximum of the density on a bond between two like atoms of a non-metal or metalloid to those atoms.", "Electrons between the atoms, as in an electride, count as an atom's unless the density has a maximum there."], "caution": "The crystal's structure or ground state is in some doubt; see the notes after the results.", "structure": {"cell": {"a": 4.406, "b": 10.666, "c": 14.67}, "sites": [["Y", "4c", 0, 0.133, 0.25], ["Y", "8f", 0, 0.4114, 0.112], ["Zn", "8f", 0, 0.2947, 0.5998], ["Al", "4c", 0, 0.8386, 0.25], ["Al", "8f", 0, 0.1159, 0.0378]], "relaxed_in": "r²SCAN", "starting_structure": "a calculated one from the Alexandria database"}, "values": {"mean_charges_e": {"Y": 1.51, "Zn": -1.54, "Al": -0.48}, "charges_of_unlike_sites_e": {"Al1": -1.06, "Al2": -0.19}, "mean_basin_volumes_Å3": {"Y": 17.7, "Zn": 25.4, "Al": 22.9}}, "ground_state": {"method": "r²SCAN", "program": "our DFT code", "energy_above_hull_meV_per_atom": 7, "magnetic_order": "ferromagnetic"}, "notes_on_the_results": {"notes": ["The remaining notes are on the crystal's structure and ground state.", "DFT often gives a metal weak moments that the real one lacks, so this one's may not be real."]}, "run_times": {"this_property": ["Our DFT code, r²SCAN single point with Bader charges (16 atoms, 288 k-points, spin-polarised): 56 s on 16 vCPUs (AMD EPYC)."]}}